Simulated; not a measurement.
{"material": "amorphous SiO₂/largely crystalline HfO₂ with an oxide layer of 75% V and 25% Ge", "family": "dipole layers between amorphous silica and largely crystalline hafnia", "design": {"dopant": "Ge", "codopant": "V", "share": 75}, "added_cations_1e14_per_cm2": {"Ge": 1.81, "V": 5.44}, "method": "Learned potentials made this structure. NEP89 quenched the two films, and PET-MAD relaxed them, and then, with every mass set to 25 u, melted the middle of the stack at 5000 K, held it at 3200 K for 4.5 ps, cooled it to 1400 K in 9 ps and then to 100 K, and relaxed it. r²SCAN at 500 eV (PAW, Γ point, dipole correction) then relaxed it for up to 12 steps, towards 0.12 eV/Å. Atoms tagged 0 stayed where the potentials put them, and those tagged 2 moved as one body. The undoped stacks' and crystalline oxides' values were calculated beforehand in the DFT code, with the same PAW files. A threshold shift is the vacuum step of a blank, which is the same stack with a layer of HfO₂, less this stack's.", "check_against_measurements": "This method missed its check: for six elements, differences between mean shifts were 0.32 V off, where 0.25 was allowed and predicting no change gives 0.44. That supports a large change's direction, and not its size. The other quantities are unchecked. No measured shift was compared for Ge. No measured shift was compared for V.", "limits": "There is no silicon channel, gate metal or fixed charge, and the layer was put at the interface by hand. The potentials have no explicit long-range electrostatics. PET-MAD's energies favour large dipoles more than r²SCAN's do, so it probably exaggerates differences between layers. The slab's free faces can set its gap. The melt's height is fixed by an assumed volume for each oxide, which the added thickness mostly repeats.", "note": "This is one small glass. Its step scatters from glass to glass by 0.6 to 1.2 V, depending on the layer, so only the mean of many is a prediction. A state's shares are as the DFT code divides it among the atoms, and another division would give other shares.", "zero_of_the_shifts": "The blank only adds HfO₂ to HfO₂, which should shift nothing, yet its vacuum step lies 0.26 ± 0.05 V from that of the stack with no layer, for an unknown cause. So the zero of these shifts is unsure by about that much, and those from the blank were mostly more negative than the measured ones.", "threshold_shift_of_all_cells_V": {"mean": -0.283, "standard_error": 0.065, "cells": 126, "mean_from_the_stack_with_no_layer": -0.012}, "r2SCAN": {"vacuum_step_hafnia_less_silica_eV": -1.222, "slab_gap_eV": 2.255, "highest_filled_state_shares": {"Si": 0.0, "O": 0.96, "Hf": 0.03, "Ge": 0.0, "V": 0.01}, "lowest_empty_state_shares": {"Si": 0.0, "O": 0.21, "Hf": 0.01, "Ge": 0.0, "V": 0.77}, "threshold_shift_V": -0.251, "largest_force_left_eV_per_angstrom": 0.074, "dopants": {"Ge": {"effective_coordination_number": 3.98, "oxygen_bond_angstrom": 1.741, "share_of_its_oxygens_on_Si": 0.5, "share_of_its_oxygens_on_Hf": 0.0}, "V": {"effective_coordination_number": 3.56, "oxygen_bond_angstrom": 1.704, "share_of_its_oxygens_on_Si": 0.14, "share_of_its_oxygens_on_Hf": 0.45}}, "Si_O_Si_bridges": 42, "oxygens_on_one_Si": 12, "O_O_bonds": 0}, "structure_from_the_learned_potentials": {"cell_angstrom": [10.5, 10.5, 30.0], "elements": "Si Si O O O O O Si O O Si O O O Si O O O Si O O Si Si O O O O Si O O O O Si O Si O Si O Si O O O O O Si O Si Si Si O O Si Si O O O O O O Si O O O O O Si O Si Si O Si O O O O Hf O Hf Hf Hf O O O O O O Hf Hf Hf O O O Hf Hf Hf O O O O O Hf O O O O Hf Hf O O Hf O Hf O O O Hf Hf O O O Hf Hf O O Hf O Hf Hf O Hf O Hf O O O O O O O O O O O O Ge O O O O V O O O V O V O O O O V V O Ge V O O O O O O", "tags": "000111010100000011001001000110110001111011011111100000000101101100010110222122122112112112122112112122221111222212121212121111222122111111112222111111111111111111111111111", "positions_angstrom": [[7.484, 8.54, 6.318], [7.099, 0.85, 6.306], [1.597, 6.34, 5.975], [5.049, 10.432, 11.755], [5.276, 4.724, 12.294], [7.749, 0.436, 11.779], [4.735, 9.194, 8.984], [3.495, 10.471, 11.197], [6.748, 2.186, 5.44], [9.721, 2.103, 11.317], [2.865, 2.581, 6.442], [6.34, 3.605, 7.55], [8.898, 7.745, 6.364], [1.711, 3.65, 6.006], [1.023, 4.974, 6.617], [5.766, 0.5, 7.206], [3.18, 6.302, 12.132], [10.023, 4.535, 9.992], [5.43, 6.338, 6.081], [4.28, 2.982, 5.802], [6.056, 2.422, 11.294], [6.027, 9.98, 8.456], [9.657, 0.68, 8.136], [0.736, 5.728, 13.132], [5.428, 6.012, 7.696], [2.886, 7.628, 7.932], [1.308, 4.886, 8.219], [4.442, 5.884, 13.041], [1.198, 6.449, 10.548], [9.919, 5.189, 6.425], [6.534, 0.432, 9.619], [1.268, 8.129, 12.603], [6.574, 5.019, 8.333], [10.076, 2.051, 8.931], [5.82, 3.424, 6.009], [1.593, 2.95, 10.324], [6.308, 0.825, 11.164], [3.806, 5.411, 14.483], [2.811, 2.305, 19.895], [6.456, 7.503, 5.651], [3.55, 1.196, 10.153], [1.652, 7.627, 19.066], [7.07, 8.876, 7.866], [2.428, 0.347, 12.348], [5.478, 3.889, 10.924], [6.455, 4.731, 9.915], [1.61, 6.66, 12.098], [4.222, 5.82, 15.992], [9.246, 0.525, 11.132], [3.097, 2.569, 8.042], [2.08, 8.963, 5.846], [1.762, 10.338, 6.676], [2.645, 7.499, 6.327], [8.332, 1.097, 7.326], [2.472, 10.2, 8.12], [7.482, 9.965, 5.506], [10.321, 6.966, 8.376], [2.837, 9.131, 10.455], [4.007, 6.961, 5.638], [0.452, 5.732, 9.331], [3.247, 5.48, 17.193], [2.395, 1.121, 5.922], [9.361, 10.378, 9.577], [4.056, 3.759, 10.164], [0.201, 0.15, 7.006], [9.241, 6.435, 7.254], [7.943, 5.784, 7.946], [10.478, 2.966, 10.164], [3.154, 8.936, 8.854], [10.157, 10.145, 12.107], [3.025, 2.632, 9.648], [5.884, 4.93, 5.353], [5.638, 4.141, 22.63], [5.64, 7.642, 22.624], [8.165, 0.648, 22.824], [0.216, 7.602, 20.513], [8.162, 7.646, 22.821], [4.381, 0.641, 24.207], [5.675, 0.51, 20.446], [9.631, 4.144, 24.219], [2.911, 7.638, 22.814], [6.168, 4.519, 18.893], [6.768, 5.953, 20.961], [0.39, 0.654, 22.626], [10.071, 2.584, 17.4], [1.517, 5.824, 20.951], [4.382, 4.139, 24.213], [8.615, 2.132, 18.734], [2.945, 9.34, 19.203], [5.671, 2.393, 24.587], [9.628, 9.384, 20.845], [0.387, 4.142, 22.636], [9.631, 7.644, 24.208], [8.028, 5.94, 19.324], [10.488, 4.202, 20.544], [3.232, 2.387, 24.642], [6.692, 7.722, 18.888], [5.487, 9.714, 15.476], [0.423, 9.396, 24.57], [5.425, 7.154, 13.361], [1.799, 9.392, 23.103], [0.389, 7.64, 22.626], [2.915, 0.644, 22.817], [3.232, 9.389, 24.628], [0.98, 4.606, 18.736], [0.33, 0.56, 20.472], [5.221, 3.958, 20.584], [4.22, 1.961, 20.619], [8.481, 5.899, 24.641], [9.634, 0.645, 24.211], [5.642, 0.652, 22.628], [1.795, 2.392, 23.116], [4.292, 9.357, 20.776], [5.671, 9.392, 24.575], [9.686, 2.23, 20.559], [7.047, 5.894, 23.113], [5.609, 8.743, 17.35], [8.163, 4.145, 22.833], [4.446, 7.473, 16.02], [3.233, 5.894, 24.639], [5.376, 7.596, 20.511], [7.05, 9.396, 23.111], [1.602, 2.555, 20.975], [10.171, 8.928, 16.638], [8.27, 9.376, 19.317], [7.629, 9.453, 17.24], [4.38, 7.639, 24.203], [1.795, 5.889, 23.115], [8.484, 9.395, 24.639], [2.757, 5.87, 19.139], [0.422, 5.896, 24.587], [7.047, 2.395, 23.118], [6.875, 9.31, 20.94], [3.336, 3.792, 19.459], [9.262, 7.59, 19.016], [7.225, 0.689, 19.199], [9.485, 5.943, 20.834], [2.35, 9.481, 17.119], [1.632, 9.399, 20.892], [1.039, 10.085, 14.625], [8.483, 2.394, 24.647], [5.671, 5.893, 24.579], [0.423, 2.391, 24.59], [2.912, 4.14, 22.83], [0.342, 6.169, 14.777], [0.408, 4.756, 15.734], [9.715, 0.321, 18.797], [8.446, 9.701, 14.634], [1.499, 7.371, 15.41], [6.028, 3.705, 17.305], [7.37, 2.706, 17.176], [6.617, 2.463, 20.978], [4.846, 10.187, 18.49], [4.866, 8.467, 14.5], [4.159, 7.68, 18.725], [7.728, 5.892, 15.674], [5.751, 5.19, 16.184], [3.463, 8.946, 13.948], [2.092, 2.847, 16.839], [4.238, 5.879, 20.57], [8.489, 8.718, 15.846], [1.228, 9.004, 15.976], [2.186, 0.928, 19.246], [1.145, 9.815, 12.894], [0.804, 3.71, 17.122], [6.992, 7.601, 15.678], [7.887, 4.716, 14.616], [8.796, 4.095, 19.346], [8.199, 5.519, 17.241], [4.771, 2.756, 17.349], [9.263, 6.946, 15.1]]}, "structure_after_r2SCAN": {"cell_angstrom": [10.5, 10.5, 30.0], "elements": "Si Si O O O O O Si O O Si O O O Si O O O Si O O Si Si O O O O Si O O O O Si O Si O Si O Si O O O O O Si O Si Si Si O O Si Si O O O O O O Si O O O O O Si O Si Si O Si O O O O Hf O Hf Hf Hf O O O O O O Hf Hf Hf O O O Hf Hf Hf O O O O O Hf O O O O Hf Hf O O Hf O Hf O O O Hf Hf O O O Hf Hf O O Hf O Hf Hf O Hf O Hf O O O O O O O O O O O O Ge O O O O V O O O V O V O O O O V V O Ge V O O O O O O", "tags": "000111010100000011001001000110110001111011011111100000000101101100010110222122122112112112122112112122221111222212121212121111222122111111112222111111111111111111111111111", "positions_angstrom": [[7.484, 8.54, 6.318], [7.099, 0.85, 6.306], [1.597, 6.34, 5.975], [5.085, 10.388, 11.723], [5.398, 4.668, 12.246], [7.805, 0.363, 11.778], [4.735, 9.194, 8.984], [3.511, 10.41, 11.228], [6.748, 2.186, 5.44], [9.764, 2.061, 11.326], [2.865, 2.581, 6.442], [6.34, 3.605, 7.55], [8.898, 7.745, 6.364], [1.711, 3.65, 6.006], [1.023, 4.974, 6.617], [5.766, 0.5, 7.206], [3.227, 6.176, 12.166], [10.007, 4.522, 9.99], [5.43, 6.338, 6.081], [4.28, 2.982, 5.802], [6.121, 2.361, 11.285], [6.027, 9.98, 8.456], [9.657, 0.68, 8.136], [0.853, 5.448, 13.072], [5.428, 6.012, 7.696], [2.886, 7.628, 7.932], [1.308, 4.886, 8.219], [4.506, 5.737, 13.029], [1.245, 6.382, 10.542], [9.919, 5.189, 6.425], [6.57, 0.412, 9.612], [1.272, 7.954, 12.654], [6.574, 5.019, 8.333], [10.076, 2.051, 8.931], [5.82, 3.424, 6.009], [1.598, 2.983, 10.31], [6.365, 0.764, 11.166], [4.028, 5.079, 14.45], [3.279, 1.646, 19.876], [6.456, 7.503, 5.651], [3.463, 1.162, 10.217], [2.115, 6.968, 19.065], [7.07, 8.876, 7.866], [2.544, 0.122, 12.498], [5.543, 3.816, 10.892], [6.498, 4.691, 9.901], [1.65, 6.507, 12.103], [4.531, 5.31, 15.972], [9.311, 0.477, 11.143], [3.097, 2.569, 8.042], [2.08, 8.963, 5.846], [1.762, 10.338, 6.676], [2.645, 7.499, 6.327], [8.332, 1.097, 7.326], [2.472, 10.2, 8.12], [7.482, 9.965, 5.506], [10.321, 6.966, 8.376], [2.842, 9.09, 10.456], [4.007, 6.961, 5.638], [0.445, 5.716, 9.33], [3.565, 4.897, 17.15], [2.395, 1.121, 5.922], [9.401, 10.361, 9.574], [4.106, 3.69, 10.166], [0.201, 0.15, 7.006], [9.241, 6.435, 7.254], [7.943, 5.784, 7.946], [10.481, 2.956, 10.171], [3.154, 8.936, 8.854], [10.266, 10.094, 12.081], [3.025, 2.607, 9.654], [5.884, 4.93, 5.353], [6.1, 3.467, 22.604], [6.102, 6.967, 22.597], [8.628, -0.026, 22.798], [0.661, 6.934, 20.488], [8.625, 6.972, 22.795], [4.844, -0.033, 24.181], [6.131, -0.157, 20.424], [10.093, 3.47, 24.193], [3.374, 6.964, 22.788], [6.586, 3.873, 18.847], [7.219, 5.262, 20.929], [0.853, -0.02, 22.6], [10.537, 1.943, 17.316], [1.964, 5.142, 20.914], [4.845, 3.465, 24.186], [9.083, 1.477, 18.661], [3.387, 8.684, 19.195], [6.134, 1.719, 24.561], [10.089, 8.726, 20.824], [0.849, 3.467, 22.61], [10.094, 6.97, 24.182], [8.471, 5.27, 19.299], [10.939, 3.536, 20.508], [3.694, 1.713, 24.616], [7.15, 7.063, 18.886], [5.765, 9.258, 15.582], [0.885, 8.722, 24.544], [5.401, 7.07, 13.369], [2.262, 8.718, 23.077], [0.852, 6.966, 22.599], [3.378, -0.03, 22.79], [3.695, 8.715, 24.602], [1.425, 3.937, 18.687], [0.787, -0.094, 20.442], [5.682, 3.295, 20.563], [4.679, 1.302, 20.614], [8.944, 5.225, 24.614], [10.097, -0.029, 24.184], [6.104, -0.023, 22.602], [2.258, 1.717, 23.09], [4.735, 8.677, 20.774], [6.133, 8.718, 24.548], [10.143, 1.572, 20.504], [7.51, 5.22, 23.086], [6.07, 8.097, 17.377], [8.625, 3.47, 22.807], [4.748, 6.972, 16.072], [3.695, 5.22, 24.612], [5.824, 6.929, 20.501], [7.512, 8.722, 23.085], [2.066, 1.899, 20.946], [10.544, 8.363, 16.564], [8.738, 8.724, 19.308], [8.04, 8.884, 17.252], [4.842, 6.965, 24.176], [2.257, 5.214, 23.089], [8.946, 8.721, 24.613], [3.197, 5.205, 19.129], [0.884, 5.222, 24.56], [7.51, 1.721, 23.092], [7.328, 8.64, 20.918], [3.799, 3.125, 19.417], [9.718, 6.922, 18.983], [7.711, 0.044, 19.222], [9.933, 5.272, 20.802], [2.625, 8.938, 17.137], [2.084, 8.74, 20.865], [1.09, 9.822, 14.703], [8.946, 1.72, 24.62], [6.133, 5.219, 24.553], [0.886, 1.717, 24.563], [3.374, 3.466, 22.804], [0.64, 5.682, 14.791], [0.751, 4.234, 15.694], [10.189, -0.34, 18.764], [8.783, 9.101, 14.613], [1.794, 6.889, 15.352], [6.47, 3.119, 17.232], [7.79, 2.068, 17.157], [7.074, 1.82, 20.948], [5.304, 9.554, 18.52], [4.88, 8.163, 14.685], [4.621, 7.036, 18.708], [8.006, 5.335, 15.658], [6.039, 4.653, 16.149], [3.378, 8.704, 14.456], [2.518, 2.313, 16.655], [4.685, 5.218, 20.552], [8.867, 8.138, 15.844], [1.602, 8.573, 15.87], [2.658, 0.273, 19.23], [1.174, 9.653, 12.964], [1.221, 3.123, 17.031], [7.303, 7.046, 15.771], [8.079, 4.215, 14.532], [9.26, 3.436, 19.281], [8.477, 4.829, 17.19], [5.206, 2.182, 17.27], [9.543, 6.387, 15.144]]}, "run_times": ["melt and quench of 2 cells with the learned potential PET-MAD, 64 runs (171 atoms): 2,425 to 5,981 s each on 4 vCPUs (AMD EPYC, Intel Xeon).", "r²SCAN relaxation, 128 runs (171 atoms): 120 to 1,253 s each on 16 vCPUs (AMD EPYC, Intel Xeon).", "HSE06 single point, 4 runs (171 atoms): 640 to 1,909 s each on 16 vCPUs (AMD EPYC, Intel Xeon)."]}